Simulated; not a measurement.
{"formula": "Sr5Nb5O16", "space_group": "Pmn2_1", "property": "electric field gradients and quadrupole couplings", "method": {"name": "r²SCAN", "program": "dft", "known_error": "In our tests on 74 crystals, 83 quadrupole couplings of various elements lay typically 10% from the measured ones, and within 25% four times in five, though small ones can be far off."}, "notes": ["The gradients are for atoms at rest. Vzz is the tensor's principal value of largest size. A coupling is the size of eQVzz/h, for the isotope's tabulated quadrupole moment Q (Stone, IAEA, INDC(NDS)-0833, 2021). A site's number counts its element's sites in the structure's order."], "caution": "Some of these results are doubtful; see the notes after them.", "structure": {"cell": {"a": 3.995, "b": 32.805, "c": 5.686}, "sites": [["Sr", "2a", 0, 0.0294, 0], ["Sr", "2a", 0, 0.1636, 0.4835], ["Sr", "2a", 0, 0.2509, 0.9905], ["Sr", "2a", 0, 0.3404, 0.4961], ["Sr", "2a", 0, 0.4672, 0.9379], ["Nb", "2a", 0, 0.5731, 0.9639], ["Nb", "2a", 0, 0.66, 0.4878], ["Nb", "2a", 0, 0.7492, 0.9891], ["Nb", "2a", 0, 0.8386, 0.4895], ["Nb", "2a", 0, 0.9243, 0.9931], ["O", "2a", 0, 0.1651, 0.9907], ["O", "2a", 0, 0.2504, 0.4895], ["O", "2a", 0, 0.334, 0.9963], ["O", "2a", 0, 0.4191, 0.4892], ["O", "2a", 0, 0.5311, 0.185], ["O", "2a", 0, 0.5398, 0.7056], ["O", "2a", 0, 0.6197, 0.2552], ["O", "2a", 0, 0.6285, 0.7774], ["O", "2a", 0, 0.7034, 0.2221], ["O", "2a", 0, 0.7116, 0.7131], ["O", "2a", 0, 0.789, 0.2604], ["O", "2a", 0, 0.7954, 0.7548], ["O", "2a", 0, 0.8732, 0.209], ["O", "2a", 0, 0.8783, 0.7446], ["O", "2a", 0, 0.9614, 0.2396], ["O", "2a", 0, 0.9643, 0.7622]], "relaxed_in": "r²SCAN", "starting_structure": "a calculated one from the Materials Project"}, "values": {"sites": {"Sr1": {"Vzz_1e21_V_per_m2": 9.53, "asymmetry": 0.56, "isotope": "87Sr", "quadrupole_coupling_size_MHz": 70.3, "highest_NQR_line_MHz": 11.4}, "Sr2": {"Vzz_1e21_V_per_m2": 3.5, "asymmetry": 0.65, "isotope": "87Sr", "quadrupole_coupling_size_MHz": 25.8, "highest_NQR_line_MHz": 4.14}, "Sr3": {"Vzz_1e21_V_per_m2": 4.06, "asymmetry": 0.15, "isotope": "87Sr", "quadrupole_coupling_size_MHz": 30.0, "highest_NQR_line_MHz": 4.99}, "Sr4": {"Vzz_1e21_V_per_m2": 4.07, "asymmetry": 0.16, "isotope": "87Sr", "quadrupole_coupling_size_MHz": 30.0, "highest_NQR_line_MHz": 4.99}, "Sr5": {"Vzz_1e21_V_per_m2": 11.1, "asymmetry": 0.61, "isotope": "87Sr", "quadrupole_coupling_size_MHz": 82.1, "highest_NQR_line_MHz": 13.3}, "Nb1": {"Vzz_1e21_V_per_m2": -5.38, "asymmetry": 0.29, "Vzz_axis": "towards a neighbouring O", "isotope": "93Nb", "quadrupole_coupling_size_MHz": 41.6, "highest_NQR_line_MHz": 6.89}, "Nb2": {"Vzz_1e21_V_per_m2": -4.4, "asymmetry": 0.98, "isotope": "93Nb", "quadrupole_coupling_size_MHz": 34.1, "highest_NQR_line_MHz": 5.21}, "Nb3": {"Vzz_1e21_V_per_m2": -3.77, "asymmetry": 0.77, "Vzz_axis": "along a (towards a neighbouring O)", "isotope": "93Nb", "quadrupole_coupling_size_MHz": 29.2, "highest_NQR_line_MHz": 4.62}, "Nb4": {"Vzz_1e21_V_per_m2": 6.03, "asymmetry": 0.06, "Vzz_axis": "at 55° to its shortest bond (to O)", "isotope": "93Nb", "quadrupole_coupling_size_MHz": 46.6, "highest_NQR_line_MHz": 7.77}, "Nb5": {"Vzz_1e21_V_per_m2": 31.7, "asymmetry": 0.16, "Vzz_axis": "along a", "isotope": "93Nb", "quadrupole_coupling_size_MHz": 246, "highest_NQR_line_MHz": 40.8}, "O1": {"Vzz_1e21_V_per_m2": -0.57, "asymmetry": 0.14, "isotope": "17O", "quadrupole_coupling_size_MHz": 0.35, "highest_NQR_line_MHz": 0.105}, "O2": {"Vzz_1e21_V_per_m2": null}, "O3": {"Vzz_1e21_V_per_m2": -1.46, "asymmetry": 0.84, "isotope": "17O", "quadrupole_coupling_size_MHz": 0.907, "highest_NQR_line_MHz": 0.246}, "O4": {"Vzz_1e21_V_per_m2": 2.76, "asymmetry": 0.27, "isotope": "17O", "quadrupole_coupling_size_MHz": 1.71, "highest_NQR_line_MHz": 0.506}, "O5": {"Vzz_1e21_V_per_m2": -1.6, "asymmetry": 0.05, "isotope": "17O", "quadrupole_coupling_size_MHz": 0.99, "highest_NQR_line_MHz": 0.297}, "O6": {"Vzz_1e21_V_per_m2": -1.84, "asymmetry": 0.35, "isotope": "17O", "quadrupole_coupling_size_MHz": 1.14, "highest_NQR_line_MHz": 0.333}, "O7": {"Vzz_1e21_V_per_m2": -0.7, "asymmetry": 0.84, "isotope": "17O", "quadrupole_coupling_size_MHz": 0.431, "highest_NQR_line_MHz": 0.117}, "O8": {"Vzz_1e21_V_per_m2": 1.73, "asymmetry": 0.56, "isotope": "17O", "quadrupole_coupling_size_MHz": 1.07, "highest_NQR_line_MHz": 0.305}, "O9": {"Vzz_1e21_V_per_m2": 1.0, "asymmetry": 0.98, "isotope": "17O", "quadrupole_coupling_size_MHz": 0.62, "highest_NQR_line_MHz": 0.165}, "O10": {"Vzz_1e21_V_per_m2": 1.1, "asymmetry": 0.0, "isotope": "17O", "quadrupole_coupling_size_MHz": 0.683, "highest_NQR_line_MHz": 0.205}, "O11": {"Vzz_1e21_V_per_m2": 0.91, "asymmetry": 0.85, "isotope": "17O", "quadrupole_coupling_size_MHz": 0.561, "highest_NQR_line_MHz": 0.152}, "O12": {"Vzz_1e21_V_per_m2": -1.37, "asymmetry": 0.71, "isotope": "17O", "quadrupole_coupling_size_MHz": 0.85, "highest_NQR_line_MHz": 0.236}, "O13": {"Vzz_1e21_V_per_m2": -2.16, "asymmetry": 0.81, "isotope": "17O", "quadrupole_coupling_size_MHz": 1.34, "highest_NQR_line_MHz": 0.365}, "O14": {"Vzz_1e21_V_per_m2": 2.24, "asymmetry": 0.84, "isotope": "17O", "quadrupole_coupling_size_MHz": 1.39, "highest_NQR_line_MHz": 0.377}, "O15": {"Vzz_1e21_V_per_m2": 4.6, "asymmetry": 0.65, "isotope": "17O", "quadrupole_coupling_size_MHz": 2.85, "highest_NQR_line_MHz": 0.798}, "O16": {"Vzz_1e21_V_per_m2": 4.9, "asymmetry": 0.43, "isotope": "17O", "quadrupole_coupling_size_MHz": 3.04, "highest_NQR_line_MHz": 0.88}}}, "ground_state": {"method": "r²SCAN", "program": "dft", "energy_above_hull_meV_per_atom": 58, "magnetic_order": "none"}, "notes_on_the_results": {"notes": ["In 10²¹ V/m², Vzz comes out as +0.22 (asymmetry 0.32) at O2. That isn't given as a value, since it changes much with the k-points.", "At Nb2, a coarser mesh of k-points changes the gradient by 5%.", "At Nb3, a coarser mesh of k-points changes the gradient by 15%.", "At Nb4, a coarser mesh of k-points changes the gradient by 10%.", "By Löwdin's projections, Nb1's d orbitals hold 3.08 electrons, and dxy + dx²−y² − (dxz + dyz)/2 − dz² is −0.03, with z along the axis of Vzz; Nb4's d orbitals hold 3.17 electrons, and dxy + dx²−y² − (dxz + dyz)/2 − dz² is +0.12, with z along the axis of Vzz; Nb5's d orbitals hold 3.33 electrons, and dxy + dx²−y² − (dxz + dyz)/2 − dz² is −0.38, with z along the axis of Vzz. These counts move charge from anions to cations, so they compare only between sites with like neighbours, and to about 0.03 electron. A positive imbalance makes Vzz more positive, but uneven p orbitals, which aren't counted, often outweigh it.", "At Sr1, Sr2, Sr3, Sr4, Sr5, O1, O3, O4, O5, O6, O7, O8, O9, O10, O11, O12, O13, O14, O15 and O16, a coarser mesh of k-points may change the gradient by up to a quarter, or by 0.04 × 10²¹ V/m² where it is small.", "Where the asymmetry is near 1, Vzz's sign and axis say little."]}, "run_times": {"this_property": ["r²SCAN single point with electric field gradients, 2 runs (52 atoms): 86 s (72 k-points) and 90 s (140 k-points) on 16 vCPUs.", "r²SCAN single point (52 atoms, 126 k-points): 3.2 min on 16 vCPUs (Intel Xeon).", "Together these used 99 vCPU-minutes."]}}